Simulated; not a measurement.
{"defect": "a vacancy of O", "passivant": "F", "place": "6.2 Å into the amorphous SiO₂ from interface 1, monoclinic HfO₂(001) under amorphous SiO₂", "stack": "monoclinic HfO₂(001) on amorphous SiO₂", "series": ["the passivants of one O vacancy (at O257, a vacancy of O) in a stack of monoclinic HfO₂(001) on amorphous SiO₂, by the passivant", "F at the O vacancy of amorphous SiO₂ in a stack of monoclinic HfO₂(001) on amorphous SiO₂, by its depth at interface 1, monoclinic HfO₂(001) under amorphous SiO₂"], "model": "The clean cell has 267 atoms and is 11.5 × 11.6 Å in the plane. It repeats 13 Å of monoclinic HfO₂ and 14 Å of amorphous SiO₂, with no vacuum. The periodic stack has 13 Å of monoclinic HfO₂(001), at its own lattice, and 14 Å of amorphous SiO₂, with two abrupt interfaces and no hydrogen. The glass was melted and quenched between the crystal's faces, with springs to keep the crystal whole, on the learned potential NEP89, and then annealed on the learned potential PET-MAD, while a restraint kept the layers from polarising along the normal. This one was chosen from 8 that r²SCAN relaxed, by their energies, gaps, built-in fields and odd coordinations. r²SCAN aged it by keeping whichever of 377 local disturbances lowered it, and relaxed its atoms and its period. It is one model of many possible local structures.", "method": "Plane-wave PAW DFT in our DFT code, with waves that fade out about a cutoff of 510 eV and end at 561, the one k-point (¼, ¼, ¼) and 0.01 eV of Gaussian smearing. The meta-GGA r²SCAN and the screened hybrid HSE06 each relaxed all the atoms, at a fixed lattice. The learned potential PET-MAD, which knows no charge, relaxed 48 starts of the bare defect and 48 with the passivant, and proposed their forms. Rough neutral single points, and then the relaxed states' orbitals, suggested which charges could be stable with the Fermi level between about -0.6 and 6.9 eV on HSE06's scale below. No charge past ±4 was tried, nor past ±2 in a cell that differs from the clean one only by an O atom or an added H. r²SCAN relaxed the likeliest forms, and any that were built by rule, with the charge +2, +1 or 0 when bare and +1, 0 or −1 with the passivant. In each charge that the bare defect or the passivated one held, it also relaxed any new form among the lowest two that another learned potential found from those forms and 32 or more distortions. For the bare and the passivated defect that search had two rounds, whose starts and forms are counted together, repeats included. The second had more and other distortions, and handed up to twice as many forms to r²SCAN. In the end, in the model of the images, one Gaussian and its dipole were replaced, unless that gave a lower energy, by three Gaussian charges of either sign, at the defect's centre and 4 Å above and below it, which add up to its own and are fitted to the far atoms' potential. The forms were then ranked again. HSE06 relaxed the lowest of them, and further starts. Each charge's lowest state was then solved again with a free spin and a search for lower electronic states. A charge counts only if it stays at the defect, and its periodic images are removed by this study's own solution of Komsa and Pasquarello's model for layered dielectrics. The single points are only of the charges that HSE06 holds. So small a cell can't show a shallow level. A layer's band edges are calculated apart, in the same functional on a k-mesh, and lined up by the potential at its inner atoms. They are the bulk material's, and lack a thin layer's confinement, though a monolayer's are those of the lone sheet. A crystal's have r²SCAN's shift from spin–orbit coupling, which nothing else has, and a glass's lie in the tails of its bands. No energy has vibrations or temperature.", "known_errors": "Against 10 measured activation energies of H₂'s reaction with dangling bonds and of the H's loss, with zero-point terms, HSE06 was 0.35 eV off on average (16% of their size). That missed our marks, but beat predicting no change between like cases. The others' mean misses were: HISS 0.36 eV (17%), r²SCAN 0.39 eV (18%). At the Si and Ge of a channel, its barriers counted from H₂ in the gas were on average 0.33 eV too low (21%), and its energies to free an H atom 0.48 eV too high (18%). Some of the measured barriers count from H₂ dissolved in the oxide, which could move that first error by 0.1 eV (6%) either way. Those are all in Si, SiGe, SiC or SiO₂, and no other material's, passivant's or step's energy was checked. r²SCAN's anharmonic X–H stretches were on average 2.6% from 12 measured ones, some of them on free surfaces. That failed our check, as it did no better between like cases than predicting no change. Against 10 measured levels of dangling bonds at Si and SiC under SiO₂, HSE06 was 0.58 eV off on average (28% of the gap). That failed our check, as it did no better between like cases than predicting no change. On Si its +1/0 levels were on average 0.31 eV too low (28%), and its 0/−1 levels 0.13 eV too high (12%). On SiC those of a C adatom over a second-layer C, which may not be the measured centre, were 2.01 eV too high (62%). Against 46 measured levels of main-group defects in bulk crystals, placed in the middle of such stacks' channels, HSE06 gave a value for 43, and was 0.13 eV off on average (7% of the gap). That missed our marks, but beat predicting no change between like cases. Against 24 measured levels of transition metals placed likewise, HSE06 was 0.18 eV off on average (13% of the gap). That passed our check. Against 9 measured levels in insulators, which are less surely assigned, HSE06 gave a value for 7, and was 0.54 eV off on average (8% of the insulator's calculated gap), mostly too low. That missed our marks, but beat predicting no change between like cases. Against 36 measured valence offsets at insulators, HSE06 was 0.73 eV off on average (36% of their size), mostly too low. That missed our marks, but beat predicting no change between like cases. HSE06's isotropic hyperfine couplings were a median of 22% from 9 measured ones. That missed our marks, but beat predicting no change between like cases. This stack's HSE06 barrier for holes from monoclinic HfO₂ into amorphous SiO₂, as a mean over its interfaces, is 0.44 eV (43%) under the median of 2 laboratories' measurements. A 4×4 k-mesh moved r²SCAN's formation energies of seven defects by up to 0.03 eV (about 1%) in a stack on Si that is 12 Å wide, and a Si vacancy's by 0.18 eV (about 5%) in one of 11 Å. The search for forms had one round unless the method says two, and it can miss a lower one, above all in a glass. After one round, a harder search put some charge over 0.1 eV lower in r²SCAN in 18 of 70 random defects, by 0.55 eV on average (19% of those formation energies) and up to 1.3. After two, a third round did so in 8 of 50 others, by 0.47 eV on average (23% of those formation energies) and up to 1.0. A state with fewer than two unpaired electrons had our DFT code's light search for lower electronic states, and its standard one lowered none of 180 such states. In 139 defects, VASP's r²SCAN levels on the same structures differed by 0.02 eV on average (0.8% of the first layer's HSE06 gap). In 73 cases drawn at random, a wider search from another seed found a passivated form over 0.1 eV lower in r²SCAN for 21, by up to 3.44 eV (74% of its binding energy). In 69 cases, VASP's r²SCAN binding energy on the same structures differed by 0.03 eV on average (0.5%).", "notes": ["The lone interstitial: In HSE06's charge −1 it brings the new bond Si167–F268. Charge +1 is lower in part of the gap, with holes in a new bond between two of the stack's anions beside the F.", "Bare: In HSE06 these atoms have left their sites in the clean stack, by up to 2.2 Å: in charge +2, O255. The energies and levels of such a charge include that rearrangement.", "Bare: In charge +2 the atoms ended in different forms in HSE06 and r²SCAN, so part of their difference is one of structure.", "Bare: The defect may have further levels in its own layer's wider gap, since a charge whose orbital lies in the bands of monoclinic HfO₂ can't be kept on it here.", "Bare: At a level outside the gap of monoclinic HfO₂, one of the two charges would in time give its carrier to those bands. It stays at the defect here, since this thin cell's gap is wider or its own atoms hold it.", "With the passivant: The defect may have further levels in its own layer's wider gap, since a charge whose orbital lies in the bands of monoclinic HfO₂ can't be kept on it here."], "conventions": "Edges, levels and orbitals count from each functional's own valence edge of monoclinic HfO₂, where that layer comes nearest to the bare defect, though a lone interstitial inside that layer counts from the edge at its own place. A built-in field makes that edge vary with depth, which moves any energy that changes the charge. A binding energy is what it takes to remove the passivant, and a reaction energy is negative where passivation gives energy off. An energy at an edge or at mid-gap has the Fermi level there in monoclinic HfO₂, and each defect in its lowest held charge. Atoms keep their numbers in the clean stack, added ones follow those, and z runs across the layers. Each near atom is at its periodic image nearest the defect, so a bond may cross the cell's edge. An IAO charge is an atom's charge in our DFT code's intrinsic atomic orbitals.", "band_edges_eV": {"HSE06": {"monoclinic HfO₂": {"valence": 0.0, "conduction": 5.68}, "amorphous SiO₂": {"valence": -0.55, "conduction": 6.92}}, "HISS": {"monoclinic HfO₂": {"valence": 0.0, "conduction": 6.51}, "amorphous SiO₂": {"valence": -0.62, "conduction": 7.92}}, "TASK": {"monoclinic HfO₂": {"valence": 0.0, "conduction": 5.51}, "amorphous SiO₂": {"valence": -0.49, "conduction": 8.01}}, "r²SCAN": {"monoclinic HfO₂": {"valence": 0.0, "conduction": 4.58}, "amorphous SiO₂": {"valence": -0.45, "conduction": 5.91}}, "G₀W₀ from HSE06, in the bulk crystal, on HSE06's scale, with no like correction to the defect's levels": {"known_error": "G₀W₀'s edges aren't shown to be better than the hybrids'.", "monoclinic HfO₂": {"valence": -0.84, "conduction": 5.76}}}, "binding_energy_eV": {"against a free F atom": {"with both in charge +1": {"HSE06": 6.7, "HISS": 6.92, "r²SCAN": 6.93}, "with both in charge 0": {"HSE06": 3.32, "HISS": 3.45, "r²SCAN": 3.71}, "at the valence edge": {"HSE06": 0.98, "HISS": 0.53}, "at mid-gap": {"HSE06": 3.82, "HISS": 3.79}, "at the conduction edge": {"HSE06": 4.72, "HISS": 4.91, "r²SCAN": 4.66}}, "against interstitial F, as found at one place 4.7 Å into the amorphous SiO₂": {"at the valence edge, with that as the fluoride ion": {"HSE06": 1.66}, "at mid-gap, with that as the fluoride ion": {"HSE06": 1.66}, "at the conduction edge, with that as the fluoride ion": {"HSE06": -0.28, "r²SCAN": -0.32}, "at the valence edge, with that in its lowest charge, which in HSE06 is +1": {"HSE06": -0.17}}}, "reaction_energy_at_mid-gap_eV": {"exchanging atoms with F₂ molecules": {"HSE06": -3.04, "HISS": -3.14}, "from HF, giving off 1/2 H₂": {"HSE06": -0.14, "HISS": -0.1}}, "effect on the gap of monoclinic HfO₂": {"bare, it has a deep level in the gap; with the passivant, it has a deep level in the gap": ["HSE06", "HISS", "TASK", "r²SCAN"]}, "lowest_held_charges_as_the_Fermi_level_rises_through_that_gap": {"bare": {"HSE06": ["+2", "0"], "HISS": ["+2", "0"], "TASK": ["+2", "0"], "r²SCAN": ["+2", "0"]}, "passivated": {"HSE06": ["+1", "−1"], "HISS": ["+1", "−1"], "TASK": ["+1", "0", "−1"], "r²SCAN": ["+1", "−1"]}}, "charge_transition_levels_eV": {"bare": {"+2/+1, which are never the lowest together in HSE06": {"HSE06": 5.72, "HISS": 6.39, "TASK": 5.96}, "+2/0": {"HSE06": 3.42, "HISS": 4.03, "TASK": 3.4}, "+1/0, which are never the lowest together in HSE06": {"HSE06": 1.11, "HISS": 1.68, "TASK": 0.84, "r²SCAN": 0.48}}, "passivated": {"+1/0, which are never the lowest together in HSE06": {"HSE06": 4.49, "HISS": 5.16, "TASK": 4.07, "r²SCAN": 3.7}, "+1/−1": {"HSE06": 4.39, "HISS": 5.11, "TASK": 4.2, "r²SCAN": 3.66}, "0/−1, which are never the lowest together in HSE06": {"HSE06": 4.28, "HISS": 5.05, "TASK": 4.32, "r²SCAN": 3.63}}}, "agreement_of_the_functionals": {"all_give_the_reaction_with_the_elements_one_sign": true}, "bare_at_mid-gap_in_HSE06": [{"charge": "+2", "net_spin_moment_mu_B": 0, "atoms": [{"atom": "Si176", "bonds_angstrom": {"O201": 1.577, "O222": 1.604, "O210": 1.623, "O150": 1.793}, "bond_angles_degrees": [88.3, 102.7, 111.8, 115.0, 117.0, 118.1], "iao_charge": 1.84, "iao_charge_in_the_clean_stack": 1.84}, {"atom": "Si165", "bonds_angstrom": {"O246": 1.608, "O194": 1.616, "O221": 1.618, "O231": 1.629}, "bond_angles_degrees": [104.2, 105.3, 107.4, 110.0, 113.8, 116.4], "iao_charge": 1.85, "iao_charge_in_the_clean_stack": 1.84}, {"atom": "Hf45", "bonds_angstrom": {"O249": 1.949, "O124": 2.08, "O138": 2.09, "O117": 2.135, "O106": 2.183, "O98": 2.193}, "iao_charge": 1.59, "iao_charge_in_the_clean_stack": 1.57}, {"atom": "O255", "bonds_angstrom": {"Si184": 1.609, "Si157": 1.62}, "bond_angles_degrees": [137.4], "iao_charge": -0.9, "iao_charge_in_the_clean_stack": -0.87}, {"atom": "Hf50", "bonds_angstrom": {"O266": 1.913, "O111": 2.063, "O130": 2.071, "O135": 2.079, "O104": 2.18, "O133": 2.275}, "iao_charge": 1.59, "iao_charge_in_the_clean_stack": 1.61}, {"atom": "Si184", "bonds_angstrom": {"O202": 1.603, "O255": 1.609, "O146": 1.611, "O215": 1.636}, "bond_angles_degrees": [103.0, 104.9, 107.2, 111.3, 112.5, 116.8], "iao_charge": 1.8, "iao_charge_in_the_clean_stack": 1.8}, {"atom": "O194", "bonds_angstrom": {"Si157": 1.599, "Si165": 1.616}, "bond_angles_degrees": [158.5], "iao_charge": -0.91, "iao_charge_in_the_clean_stack": -0.89}], "distances_across_the_defect_angstrom": {"Si176–Si165": 4.1}, "new_bonds_angstrom": {"O150–Si176": 1.79, "Si165–O194": 1.62, "Si184–O255": 1.61}, "broken_bonds_angstrom": {"Hf45–O255": 3.68, "Hf50–O255": 4.03, "Si184–O194": 3.47}, "largest_move_of_a_host_atom_angstrom": {"within 5 Å": 2.02, "beyond": 2.19}, "included_correction_for_periodic_images_eV": 0.66}], "higher_forms_with_the_passivant": {"charge +1": {"r²SCAN": [{"eV_higher": 0.08, "net_spin_moment_mu_B": 0, "new_bonds_angstrom": {"Si165–F268": 1.76, "Si176–F268": 1.73}}, {"eV_higher": 0.81, "net_spin_moment_mu_B": 0, "new_bonds_angstrom": {"Si165–F268": 1.57, "Si176–O221": 1.78}}]}, "charge 0": {"r²SCAN": [{"eV_higher": 0.07, "net_spin_moment_mu_B": 1, "new_bonds_angstrom": {"Si176–F268": 1.57}}, {"eV_higher": 0.25, "net_spin_moment_mu_B": 1, "new_bonds_angstrom": {"Si165–F268": 1.6}}, {"eV_higher": 0.28, "net_spin_moment_mu_B": 1, "new_bonds_angstrom": {"Si176–F268": 1.59}}]}, "charge −1": {"r²SCAN": [{"eV_higher": 0.07, "net_spin_moment_mu_B": 0, "new_bonds_angstrom": {"Si165–Si176": 2.34, "Si176–F268": 1.67}}, {"eV_higher": 0.81, "net_spin_moment_mu_B": 0, "new_bonds_angstrom": {"Si165–F268": 1.57}}]}}, "run_times": ["r²SCAN relaxation in our DFT code, 55 runs (266 to 268 atoms): 128 to 2,858 s each on 16 vCPUs (AMD EPYC, AMD EPYC 9755, AMD EPYC 9R45, Intel Xeon, Intel Xeon 6975P-C, Intel Xeon Platinum 8488C).", "search of the defect's forms with the learned potential PET-MAD, 6 runs (266 to 268 atoms): 182 to 581 s each on 16 vCPUs (AMD EPYC, Intel Xeon).", "r²SCAN single point with a search for lower states in our DFT code, 7 runs (266 to 268 atoms): 174 to 846 s each on 32 vCPUs (AMD EPYC, Intel Xeon).", "r²SCAN rough single points on the proposed forms in our DFT code, 13 runs (266 to 268 atoms): 55 to 587 s each on 16 vCPUs (AMD EPYC, AMD EPYC 9755, Intel Xeon, Intel Xeon 6975P-C, Intel Xeon Platinum 8488C).", "relaxations with a learned potential, and not DFT, 18 runs (266 to 268 atoms): 4 to 19 s each on one shared H100.", "HSE06 relaxation in our DFT code, 5 runs (266 to 268 atoms): 392 to 2,389 s each on 32 vCPUs (AMD EPYC, AMD EPYC 9755, Intel Xeon).", "HSE06 single point with a search for lower states in our DFT code (267 atoms): 61 s on one H200.", "HSE06 single point with a search for lower states in our DFT code, 4 runs (266 to 267 atoms): 1,082 to 3,293 s each on 32 vCPUs (AMD EPYC, AMD EPYC 9755).", "r²SCAN relaxation in our DFT code, 18 runs (267 atoms): 13 to 37 s each on one H100.", "r²SCAN single point with a search for lower states in our DFT code, 3 runs (267 atoms): 19 to 22 s each on one H100.", "HSE06 relaxation in our DFT code, 6 runs (267 to 268 atoms): 21 to 131 s each on one H100.", "HSE06 single point with a search for lower states in our DFT code, 5 runs (267 to 268 atoms): 65 to 84 s each on one H100.", "HISS single point with a search for lower states in our DFT code, 5 runs (266 to 267 atoms): 79 to 95 s each on one H100.", "HISS single point with a search for lower states in our DFT code (267 atoms): 89 s on one H200.", "HISS single point with a search for lower states in our DFT code (266 atoms): 5,682 s on 32 vCPUs (Intel Xeon).", "TASK single point with a search for lower states in our DFT code, 3 runs (266 atoms): 205 to 944 s each on 32 vCPUs (AMD EPYC, AMD EPYC 9755, Intel Xeon).", "TASK single point with a search for lower states in our DFT code (267 atoms): 20 s on one H200.", "TASK single point with a search for lower states in our DFT code, 3 runs (267 atoms): 19 to 24 s each on one H100."]}